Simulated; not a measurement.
{"formula": "Rb2CuClF3", "space_group": "Aea2", "property": "orbital make-up of the electronic states", "method": {"name": "r²SCAN+U (U = 3 eV on Cu), with Löwdin's projections of the states", "program": "our DFT code", "known_error": "In our tests on eleven compounds of Cr to Ni, VASP's U, which acts on other orbitals than our DFT code's, gave the d states 1 to 9 points more of the valence edge, in one made the lowest empty state another band's, and moved the d states' centre up by up to 0.4 eV and the anion's p down by up to 0.6 in the five where those were compared, while another choice of orbitals often changes a share by 10 to 60% of itself."}, "notes": ["Our DFT code projects the states on free atoms' orbitals, made orthogonal by Löwdin's method, and our own script averages over energy, so counts and shares are approximate.", "A shell's centre is the mean energy of the middle 80% of its filled states, over all its element's atoms, and its marks are the means around their 10% and 90% points. Its count includes its share of the bonds, so a formally empty shell has one too.", "What a shell has below the lowest energy that is counted, as in the 2s bands of N, O and F, is left out, so its count can be short.", "Energies are from the valence-band top, and states are counted down to −12 eV, or −17 for Rb 4p. A shell may have gaps between its marks, so its centre is a mean and needn't be a level. Weight in a distant band can pull a mark far out, and the centre too.", "The U lowers the filled states of the shell that it acts on and raises the empty ones, so these figures depend on its size.", "The shares of the highest filled and the lowest empty state are means over any states that are degenerate with them. Those within 0.3 eV can differ, since a flatter band nearby can outweigh that state.", "The rest of the states lies in shells that aren't named, such as most elements' outer s, or in no orbital, as between the atoms. Most metals' empty p shells aren't projected on, so their neighbours' counts and shares take in part of that weight.", "These states are calculated without spin–orbit coupling, which would split Rb 4p.", "The remaining notes are on the crystal's structure and ground state.", "In our tests on five chlorides and bromides, the gap in r²SCAN with a U was up to 1.5 eV too narrow. We have tested no fluoride, whose gap may be several eV too narrow.", "r²SCAN+U can choose the wrong magnetic order, or give one to a crystal that really has none."], "caution": "The crystal's structure or ground state is in some doubt; see the notes after the results.", "values": {"filled_shells": {"Rb 4p": {"electrons_per_atom": 6.0, "centre_eV": -8.15, "lower_mark_eV": -8.4, "upper_mark_eV": -8.0}, "Cu 3d": {"electrons_per_atom": 9.1, "centre_eV": -2.73, "lower_mark_eV": -4.6, "upper_mark_eV": -0.8}, "Cl 3p": {"electrons_per_atom": 5.7, "centre_eV": -1.17, "lower_mark_eV": -2.9, "upper_mark_eV": -0.6}, "F 2p": {"electrons_per_atom": 5.8, "centre_eV": -2.07, "lower_mark_eV": -3.9, "upper_mark_eV": -0.9}}, "shares_within_0.3_eV_of_the_valence_band_top_percent": {"F 2p": 47, "Cl 3p": 26, "Cu 3d": 24, "the rest": 2}, "shares_within_0.3_eV_of_the_conduction_band_bottom_percent": {"Cu 3d": 71, "F 2p": 19, "Cl 3p": 6, "the rest": 4}, "shares_of_the_highest_filled_state_percent": {"F 2p": 42, "Cl 3p": 32, "Cu 3d": 24, "the rest": 2}, "shares_of_the_lowest_empty_state_percent": {"Cu 3d": 72, "F 2p": 18, "Cl 3p": 7, "the rest": 4}, "other_spins_edge_below_the_valence_band_top_eV": 0.5, "other_spins_edge_above_the_conduction_band_bottom_eV": 2.43, "top_and_bottom_have_opposite_spins": true}, "structure": {"cell": {"a": 6.267, "b": 6.267, "c": 14.718}, "sites": [["Rb", "4a", 0, 0, 0], ["Rb", "4a", 0, 0, 0.2522], ["Cu", "4a", 0, 0, 0.622], ["Cl", "4a", 0, 0, 0.7816], ["F", "4a", 0, 0, 0.493], ["F", "8b", 0.215, 0.215, 0.6234]], "relaxed_in": "r²SCAN+U (U = 3 eV on Cu)", "starting_structure": "a calculated one, made by putting other elements into a structure from the Materials Project or the Crystallography Open Database and relaxing it with the learned potential PET-OMat"}, "ground_state": {"method": "r²SCAN+U", "program": "our DFT code", "energy_above_hull_meV_per_atom": 38, "magnetic_order": "ferromagnetic", "kind_of_order_is_decided_in_this_method": false}, "notes_on_the_results": {"notes": ["The highest energy at which Rb 4p holds most of the states is −7.95 eV, and the next band begins 2.40 eV above that.", "The remaining notes are on the crystal's structure and ground state.", "The magnetic order is undecided, since the lowest states are too close to rank with confidence.", "The electrons with a U may settle in several states, and this is the lowest that a search found in this cell."]}, "run_times": {"this_property": ["Our DFT code, r²SCAN+U single point with density of states (14 atoms, 100 k-points, 900-point k-mesh for the density of states, spin-polarised): 68 s on 16 vCPUs (AMD EPYC)."]}}